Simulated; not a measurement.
{"formula": "KGeH3", "space_group": "P2_1/m", "property": "band gap", "method": {"name": "HSE06, without phonons or spin–orbit coupling, but for the values that name the coupling", "program": "dft", "known_error": "In our tests on 150 semiconductors to which it gave 1 to 4 eV, HSE06 missed the measured gap by 0.3 eV on average, and was up to about 1 eV too narrow in ionic ones."}, "notes": ["Coordinates of k are in the reciprocal axes of the conventional cell."], "values": {"band_gap_eV": 3.11, "gap_type": "indirect", "valence_top_at": "Γ", "conduction_bottom_at": "zone-boundary point k = (0, 0, 0.5)", "least_direct_gap_eV": 3.25, "least_direct_gap_at": "Γ", "band_gap_with_spin_orbit_eV": 3.11}, "structure": {"cell": {"a": 4.789, "b": 5.369, "c": 6.956, "beta": 110.13}, "sites": [["K", "2e", 0.1412, 0.25, 0.2529], ["Ge", "2e", 0.3817, 0.25, 0.8195], ["H", "2e", 0.7221, 0.25, 0.8363], ["H", "4f", 0.3018, 0.0346, 0.649]], "relaxed_in": "r²SCAN", "starting_structure": "a calculated one, made by putting other elements into a structure from the Materials Project or the Crystallography Open Database and relaxing it with the learned potential PET-OMat"}, "ground_state": {"method": "r²SCAN", "program": "dft", "energy_above_hull_meV_per_atom": 0, "band_gap_eV": 2.65, "magnetic_order": "none"}, "notes_on_the_results": {"notes": ["Spin–orbit coupling doesn't change the gap in r²SCAN on this structure, and so is taken not to change HSE06's."]}, "run_times": {"this_property": ["HSE06 single point with band energies (10 atoms, 60 k-points, bands at 1 k-point): 5 s on 16 vCPUs (AMD EPYC 9R45).", "r²SCAN+SOC single point with band energies (10 atoms, 60 k-points, with a search for the band edges over many further k-points): 8 s on 16 vCPUs (Intel Xeon).", "Together these used 3.5 vCPU-minutes.", "Of these, the runs added for a study of the band edges with spin–orbit coupling (methods run: r²SCAN+SOC) used 2.1 vCPU-minutes.", "A calculation may also rest on runs that weren't added for it."]}}